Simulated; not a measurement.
{"material": "amorphous SiO₂/largely crystalline HfO₂ with an oxide layer of 75% Y and 25% Eu", "family": "dipole layers between amorphous silica and largely crystalline hafnia", "design": {"dopant": "Y", "codopant": "Eu", "share": 25}, "added_cations_1e14_per_cm2": {"Eu": 1.81, "Y": 5.44}, "method": "Learned potentials made this structure. NEP89 quenched the two films, and PET-MAD relaxed them, and then, with every mass set to 25 u, melted the middle of the stack at 5000 K, held it at 3200 K for 4.5 ps, cooled it to 1400 K in 9 ps and then to 100 K, and relaxed it. r²SCAN in VASP at 420 eV (PAW, Γ point, dipole correction) then relaxed it for up to 12 steps, towards 0.12 eV/Å. Atoms tagged 0 stayed where the potentials put them, and those tagged 2 moved as one body. A threshold shift is the vacuum step of a blank, which is the same stack with a layer of HfO₂, less this stack's. The learned potential is poor for open 4f shells, so it melted Y in place of Eu, and only the DFT relaxation tells the two apart. There Eu is trivalent, with its 4f electrons held in the core, so their levels are left out of the gap. Our DFT code has no PAW file of Eu, Gd or Yb with 4f in the core, so VASP calculated these cells. The undoped ones are our DFT code's.", "check_against_measurements": "This method missed its check: for six elements, differences between mean shifts were 0.32 V off, where 0.25 was allowed and predicting no change gives 0.44. That supports a large change's direction, and not its size. The other quantities are unchecked. No measured shift was compared for Eu. Measured with Y alone, in other stacks: −0.14 V for 0.1 nm of its oxide, and −0.22 V for 0.7 nm (Zheng et al., IEEE Transactions on Electron Devices, 2022).", "limits": "There is no silicon channel, gate metal or fixed charge, and the layer was put at the interface by hand. The potentials have no explicit long-range electrostatics. PET-MAD's energies favour large dipoles more than r²SCAN's do, so it probably exaggerates differences between layers. The slab's free faces can set its gap. The melt's height is fixed by an assumed volume for each oxide, which the added thickness mostly repeats.", "note": "This is one small glass. Its step scatters from glass to glass by 0.6 to 1.2 V, depending on the layer, so only the mean of many is a prediction. A state's shares are of its weight inside VASP's PAW spheres, and another division would give other shares.", "zero_of_the_shifts": "The blank only adds HfO₂ to HfO₂, which should shift nothing, yet its vacuum step lies 0.26 ± 0.05 V from that of the stack with no layer, for an unknown cause. So the zero of these shifts is unsure by about that much, and those from the blank were mostly more negative than the measured ones.", "threshold_shift_of_all_cells_V": {"mean": -0.601, "standard_error": 0.073, "cells": 128, "mean_from_the_stack_with_no_layer": -0.336}, "r2SCAN": {"vacuum_step_hafnia_less_silica_eV": -0.689, "slab_gap_eV": 4.136, "highest_filled_state_shares": {"O": 0.91, "Si": 0.0, "Hf": 0.04, "Eu": 0.0, "Y": 0.04}, "lowest_empty_state_shares": {"O": 0.29, "Si": 0.07, "Hf": 0.05, "Eu": 0.14, "Y": 0.45}, "threshold_shift_V": -0.663, "largest_force_left_eV_per_angstrom": 0.098, "dopants": {"Eu": {"effective_coordination_number": 5.48, "oxygen_bond_angstrom": 2.292, "share_of_its_oxygens_on_Si": 0.27, "share_of_its_oxygens_on_Hf": 0.73}, "Y": {"effective_coordination_number": 4.48, "oxygen_bond_angstrom": 2.219, "share_of_its_oxygens_on_Si": 0.38, "share_of_its_oxygens_on_Hf": 0.62}}, "Si_O_Si_bridges": 41, "oxygens_on_one_Si": 14, "O_O_bonds": 0}, "structure_from_the_learned_potentials": {"cell_angstrom": [10.5, 10.5, 29.0], "elements": "O O O O Si O O Si O Si O Si O O O O O Si Si O O Si Si Si O Si O O O Si O O O Si Si O O O Si O Si O O Si O Si O O Si O O O O O Si O O O O O O Si O Si Si O O O Si O O Si O O Hf O O O O O Hf O Hf Hf O O O Hf Hf O Hf Hf O O Hf Hf O O O O O O O O O Hf O O Hf Hf O O O O O O O Hf O O O Hf Hf Hf O Hf Hf O O O Hf O O O Hf O O O Hf O Hf O Hf O Eu O O O Y O O Y O O O O Y Y O Y O Eu O Y", "tags": "11101010110011101010101001111111010100000111000000000001100111001111000111221212221211212222211111112212122121221211212111211122221221122111212211111111111111111111", "positions_angstrom": [[2.15, 8.593, 12.344], [7.751, 8.117, 9.729], [9.811, 3.98, 10.441], [5.884, 2.443, 5.445], [2.812, 1.363, 11.487], [0.564, 1.267, 5.36], [6.185, 2.177, 12.128], [8.22, 1.629, 8.246], [9.078, 6.048, 9.124], [2.975, 5.968, 10.07], [4.979, 0.571, 7.211], [3.121, 4.092, 7.628], [6.342, 9.881, 11.883], [0.678, 9.072, 9.994], [1.413, 6.536, 13.697], [8.508, 2.124, 5.206], [9.718, 1.902, 12.06], [9.2, 8.319, 5.823], [1.634, 8.33, 8.933], [8.0, 7.351, 5.217], [5.633, 0.906, 9.796], [5.835, 0.018, 8.464], [9.29, 3.225, 16.327], [1.862, 1.843, 8.723], [3.276, 1.653, 5.577], [4.357, 8.02, 8.876], [8.421, 1.922, 9.793], [3.382, 4.771, 9.088], [2.673, 5.53, 11.581], [1.222, 5.586, 12.454], [8.014, 5.792, 11.526], [0.06, 6.181, 11.471], [7.012, 6.582, 7.494], [9.334, 5.482, 10.617], [3.934, 6.487, 6.115], [3.11, 8.999, 9.191], [9.583, 1.3, 7.442], [5.411, 6.386, 5.421], [4.66, 1.943, 6.395], [0.157, 7.94, 5.173], [6.974, 6.236, 5.892], [2.932, 2.617, 12.482], [2.984, 1.767, 9.902], [9.789, 2.376, 10.569], [1.915, 0.639, 7.631], [9.534, 1.0, 5.839], [1.792, 3.168, 7.76], [2.84, 7.321, 5.256], [8.152, 7.243, 8.454], [7.395, 0.229, 8.057], [2.162, 9.77, 5.37], [4.149, 7.168, 7.557], [7.429, 4.682, 5.574], [3.195, 5.057, 6.34], [1.643, 8.293, 5.753], [4.131, 0.432, 11.825], [1.771, 6.774, 9.394], [9.048, 9.944, 5.572], [7.467, 2.858, 7.487], [7.907, 0.699, 14.063], [1.396, 1.841, 14.489], [5.734, 0.815, 11.411], [4.41, 3.12, 7.484], [1.981, 0.748, 5.986], [2.023, 3.129, 13.783], [0.516, 1.849, 9.629], [5.612, 8.958, 8.72], [4.335, 6.96, 10.159], [7.337, 3.072, 5.879], [9.196, 7.953, 7.426], [1.437, 8.235, 7.35], [0.932, 9.394, 11.599], [0.106, 4.192, 16.056], [0.487, 8.565, 20.178], [2.221, 0.51, 23.399], [0.468, 6.909, 23.823], [0.635, 0.286, 18.867], [2.224, 9.757, 21.814], [0.942, 4.092, 12.981], [5.722, 9.764, 21.811], [9.22, 0.511, 23.397], [5.721, 7.237, 22.012], [9.245, 9.98, 19.659], [5.721, 0.514, 23.395], [9.022, 6.209, 18.877], [5.729, 0.772, 17.958], [5.721, 1.987, 22.005], [6.775, 2.246, 14.171], [7.472, 8.351, 22.295], [7.472, 4.469, 23.768], [5.721, 5.764, 23.4], [0.472, 3.097, 22.297], [3.972, 4.468, 23.771], [5.972, 7.264, 12.602], [7.522, 7.455, 18.179], [1.932, 4.97, 16.446], [5.656, 8.667, 17.986], [6.057, 6.254, 18.951], [2.473, 8.431, 18.201], [0.444, 3.437, 20.189], [0.471, 4.467, 23.768], [9.222, 7.232, 22.002], [7.647, 0.573, 19.756], [7.474, 6.911, 23.822], [7.452, 8.566, 20.105], [7.472, 3.101, 22.294], [2.221, 7.23, 22.008], [3.236, 0.69, 17.005], [3.97, 8.349, 22.298], [9.206, 4.348, 19.564], [7.471, 9.719, 23.77], [0.47, 9.716, 23.765], [7.414, 3.687, 20.172], [2.221, 1.98, 22.007], [5.344, 1.419, 15.098], [4.058, 8.527, 20.199], [3.969, 6.91, 23.827], [5.587, 4.509, 19.703], [9.222, 1.983, 22.007], [1.236, 5.507, 18.463], [3.99, 3.157, 20.12], [2.226, 4.28, 19.642], [3.97, 3.1, 22.296], [4.145, 7.207, 18.502], [5.43, 3.614, 17.907], [2.283, 9.778, 19.692], [2.221, 5.76, 23.4], [5.72, 4.515, 21.813], [3.97, 1.66, 23.823], [3.972, 9.718, 23.772], [4.17, 1.99, 18.264], [7.47, 1.661, 23.82], [9.219, 9.76, 21.812], [1.344, 6.953, 16.212], [5.886, 10.055, 19.623], [9.222, 4.509, 21.81], [0.471, 1.658, 23.826], [3.732, 5.684, 19.756], [1.846, 8.182, 14.709], [7.864, 3.494, 15.549], [9.221, 5.763, 23.394], [9.713, 1.696, 15.984], [0.472, 8.346, 22.294], [2.223, 4.509, 21.815], [0.387, 7.47, 18.157], [0.765, 9.729, 15.228], [9.031, 3.362, 17.924], [5.964, 4.332, 13.998], [9.998, 0.71, 13.795], [9.994, 9.272, 12.342], [2.489, 3.289, 17.828], [7.87, 8.265, 11.787], [9.079, 8.832, 18.004], [1.506, 0.44, 11.756], [3.784, 8.784, 14.671], [3.88, 5.971, 16.889], [4.952, 10.178, 16.193], [6.013, 5.194, 12.156], [3.882, 0.558, 19.724], [5.923, 4.968, 16.12], [2.805, 4.061, 14.86], [4.401, 8.736, 12.56], [7.144, 6.657, 16.453], [1.113, 0.95, 16.647]]}, "structure_after_r2SCAN": {"cell_angstrom": [10.5, 10.5, 29.0], "elements": "O O O O Si O O Si O Si O Si O O O O O Si Si O O Si Si Si O Si O O O Si O O O Si Si O O O Si O Si O O Si O Si O O Si O O O O O Si O O O O O O Si O Si Si O O O Si O O Si O O Hf O O O O O Hf O Hf Hf O O O Hf Hf O Hf Hf O O Hf Hf O O O O O O O O O Hf O O Hf Hf O O O O O O O Hf O O O Hf Hf Hf O Hf Hf O O O Hf O O O Hf O O O Hf O Hf O Hf O Eu O O O Y O O Y O O O O Y Y O Y O Eu O Y", "tags": "11101010110011101010101001111111010100000111000000000001100111001111000111221212221211212222211111112212122121221211212111211122221221122111212211111111111111111111", "positions_angstrom": [[2.073, 8.496, 12.295], [7.754, 8.086, 9.74], [9.836, 3.915, 10.343], [5.884, 2.443, 5.445], [2.821, 1.277, 11.427], [0.564, 1.267, 5.36], [6.186, 2.082, 12.132], [8.22, 1.629, 8.246], [9.056, 5.995, 9.041], [2.948, 5.959, 10.06], [4.979, 0.571, 7.211], [3.121, 4.092, 7.628], [6.345, 9.774, 11.818], [0.614, 9.034, 9.959], [1.186, 6.496, 13.615], [8.508, 2.124, 5.206], [9.72, 1.846, 12.056], [9.2, 8.319, 5.823], [1.607, 8.317, 8.927], [8.0, 7.351, 5.217], [5.644, 0.901, 9.795], [5.835, 0.018, 8.464], [9.316, 3.107, 16.204], [1.862, 1.843, 8.723], [3.276, 1.653, 5.577], [4.337, 8.027, 8.873], [8.42, 1.879, 9.797], [3.386, 4.769, 9.086], [2.614, 5.532, 11.564], [1.125, 5.539, 12.375], [7.975, 5.642, 11.418], [-0.003, 6.14, 11.36], [7.012, 6.582, 7.494], [9.304, 5.396, 10.517], [3.934, 6.487, 6.115], [3.082, 8.994, 9.205], [9.583, 1.3, 7.442], [5.411, 6.386, 5.421], [4.66, 1.943, 6.395], [0.157, 7.94, 5.173], [6.974, 6.236, 5.892], [2.915, 2.564, 12.375], [3.013, 1.721, 9.857], [9.798, 2.321, 10.565], [1.915, 0.639, 7.631], [9.534, 1.0, 5.839], [1.792, 3.168, 7.76], [2.84, 7.321, 5.256], [8.152, 7.243, 8.454], [7.395, 0.229, 8.057], [2.162, 9.77, 5.37], [4.149, 7.168, 7.557], [7.429, 4.682, 5.574], [3.195, 5.057, 6.34], [1.643, 8.293, 5.753], [4.134, 0.35, 11.785], [1.758, 6.757, 9.358], [9.048, 9.944, 5.572], [7.467, 2.858, 7.487], [7.829, 0.576, 14.032], [1.369, 1.769, 14.362], [5.741, 0.725, 11.403], [4.41, 3.12, 7.484], [1.981, 0.748, 5.986], [1.97, 3.062, 13.642], [0.529, 1.795, 9.632], [5.593, 8.961, 8.728], [4.297, 6.97, 10.164], [7.337, 3.072, 5.879], [9.196, 7.953, 7.426], [1.437, 8.235, 7.35], [0.884, 9.341, 11.561], [0.134, 4.06, 15.919], [0.496, 8.436, 19.98], [2.23, 0.349, 23.184], [0.478, 6.748, 23.609], [0.66, 0.145, 18.699], [2.234, 9.596, 21.6], [0.885, 4.019, 12.841], [5.731, 9.603, 21.597], [9.229, 0.35, 23.182], [5.73, 7.076, 21.798], [9.259, 9.842, 19.473], [5.73, 0.353, 23.181], [9.002, 6.056, 18.68], [5.75, 0.591, 17.805], [5.73, 1.826, 21.791], [6.728, 2.144, 14.165], [7.481, 8.19, 22.08], [7.481, 4.308, 23.554], [5.73, 5.603, 23.186], [0.482, 2.936, 22.082], [3.982, 4.307, 23.557], [5.986, 7.089, 12.534], [7.526, 7.318, 17.992], [1.973, 4.846, 16.308], [5.652, 8.487, 17.82], [6.073, 6.018, 18.619], [2.517, 8.273, 18.027], [0.465, 3.299, 19.996], [0.48, 4.306, 23.554], [9.231, 7.071, 21.788], [7.649, 0.392, 19.595], [7.483, 6.75, 23.608], [7.439, 8.388, 19.915], [7.481, 2.94, 22.08], [2.23, 7.069, 21.794], [3.251, 0.466, 16.891], [3.979, 8.188, 22.084], [9.219, 4.224, 19.413], [7.481, 9.558, 23.556], [0.479, 9.555, 23.551], [7.428, 3.541, 19.974], [2.23, 1.819, 21.793], [5.269, 1.341, 15.061], [4.072, 8.354, 20.007], [3.978, 6.748, 23.612], [5.598, 4.332, 19.503], [9.232, 1.822, 21.793], [1.284, 5.359, 18.3], [4.008, 2.984, 19.917], [2.248, 4.106, 19.454], [3.98, 2.939, 22.082], [4.154, 7.043, 18.342], [5.435, 3.422, 17.729], [2.307, 9.624, 19.495], [2.23, 5.599, 23.186], [5.73, 4.354, 21.599], [3.98, 1.499, 23.608], [3.982, 9.557, 23.558], [4.202, 1.806, 18.084], [7.479, 1.5, 23.606], [9.228, 9.599, 21.598], [1.44, 6.811, 16.042], [5.896, 9.876, 19.454], [9.231, 4.348, 21.596], [0.48, 1.497, 23.612], [3.776, 5.498, 19.566], [1.824, 8.102, 14.573], [7.884, 3.382, 15.446], [9.23, 5.602, 23.18], [9.709, 1.567, 15.88], [0.481, 8.185, 22.08], [2.233, 4.348, 21.601], [0.377, 7.353, 17.925], [0.783, 9.632, 15.178], [9.066, 3.224, 17.796], [5.948, 4.208, 13.962], [9.933, 0.595, 13.782], [9.954, 9.219, 12.317], [2.49, 3.089, 17.639], [7.873, 8.137, 11.815], [9.032, 8.724, 17.82], [1.513, 0.36, 11.685], [3.774, 8.625, 14.546], [3.896, 5.798, 16.735], [4.981, 9.992, 16.04], [6.028, 5.013, 12.108], [3.9, 0.388, 19.553], [5.972, 4.898, 16.057], [2.78, 4.01, 14.678], [4.382, 8.568, 12.404], [7.225, 6.61, 16.219], [1.175, 0.938, 16.537]]}, "run_times": ["melt and quench of 2 cells with the learned potential PET-MAD, 64 runs (164 atoms): 2,312 to 5,777 s each on 4 vCPUs (AMD EPYC, Intel Xeon).", "r²SCAN relaxation in VASP, 128 runs (164 atoms): 1,114 to 4,416 s each on 16 vCPUs (AMD EPYC, Intel Xeon).", "HSE06 single point in VASP, 4 runs (164 atoms): 1,417 to 2,151 s each on 16 vCPUs (AMD EPYC)."]}